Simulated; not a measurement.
{"formula": "AuClF2", "space_group": "Pnna", "property": "effective masses", "method": {"name": "r²SCAN+rVV10 without spin–orbit coupling or phonons, as the bare bands' conductivity masses, averaged over each edge's carriers at 300 K", "program": "The DFT code and BoltzTraP2 26.3.1"}, "notes": ["A carrier's mass is the harmonic mean over directions.", "The distance to the next band is the least at one k-point, among the states within 0.1 eV of the edge.", "The remaining notes are on the crystal's structure and ground state.", "In our tests on compounds of Rh, Ir, Pd, Pt or Au with oxygen or a halogen, the gap in r²SCAN+rVV10 was typically 30 to 50% narrower than HSE06's, which may itself be too wide."], "caution": "Some of these results are doubtful; see the notes after them.", "values": {"electron_mass_mₑ": 2.6, "electron_masses_by_direction_mₑ": {"along c": 1.7, "along b": 3.1, "along a": 4.2}, "electron_density_of_states_mass_mₑ": 2.5, "effective_density_of_conduction_states_at_300_K_per_cm3": 9.9e+19, "conduction_bottom_at": "Γ", "distance_to_the_next_conduction_band_eV": 0.13, "hole_mass_mₑ": 3.2, "hole_masses_by_direction_mₑ": {"along c": 2.4, "along b": 3.2, "along a": 5.2}, "hole_density_of_states_mass_mₑ": 3.0, "effective_density_of_valence_states_at_300_K_per_cm3": 1.3e+20, "valence_top_at": "Γ", "distance_to_the_next_valence_band_eV": 0.13}, "structure": {"cell": {"a": 7.256, "b": 4.159, "c": 9.306}, "sites": [["Au", "4c", 0.25, 0, 0.0829], ["Cl", "4d", 0.0675, 0.25, 0.25], ["F", "8e", 0.117, 0.2256, 0.9343]], "relaxed_in": "r²SCAN+rVV10", "starting_structure": "a calculated one from the Open Quantum Materials Database"}, "ground_state": {"method": "r²SCAN+rVV10", "program": "dft", "energy_above_hull_meV_per_atom": 0, "magnetic_order": "none"}, "notes_on_the_results": {"on_the_method": {"known_error": "We have no test on bands as narrow as its holes', whose masses depend strongly on the functional, and whose real carriers often hop as small polarons."}}, "run_times": {"this_property": ["r²SCAN+rVV10 single point with band energies, 5 runs (16 atoms, 36 k-points): from 8 s (bands at 40 k-points) to 24 s (bands at 320 k-points) on 16 vCPUs (Intel Xeon), summing to 77 s.", "r²SCAN+rVV10 single point with band energies (16 atoms, 36 k-points, bands at 4 k-points): 17 s on 4 vCPUs (Intel Xeon).", "BoltzTraP2, band interpolation and Boltzmann transport (16 atoms, 10 bands, 325 irreducible k-points): 12 s on 4 vCPUs (Intel Xeon).", "Together these used 22 vCPU-minutes."]}}